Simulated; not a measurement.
{"formula": "YAgW2O8", "space_group": "C2/m", "property": "relaxed structure and formation energy", "method": {"name": "r²SCAN", "program": "our DFT code", "known_error": "On oxides and halides in our tests, it missed measured formation enthalpies by 0.07 eV per atom and volumes by 1% on average. Its competing phases and elements may have used any of our builds. Put on one zero, their energies agreed within 0.13 meV per atom in nine of ten, but about one magnetic run in fifty ended in another state."}, "notes": ["A learned potential took the relaxation's first steps, and DFT finished it. No distortion of lower symmetry was looked for, except any that an order of spins or orbitals brings, so the crystal may be unstable against one.", "The values with spin–orbit coupling rest on a further run, with no atom moved. All the others leave it out. In our tests on six compounds, our DFT code and VASP differed by 0.01 eV per atom on average in the coupling's effect on the formation energy.", "The hull is built from a list of measured and predicted phases of these elements, in the same method. Most of those were relaxed by a learned potential and then loosely by DFT, which in a few left the potential's cell as it was.", "In our tests the cohesive energies of 22 transition metals missed by 0.4 eV per atom on average, and a compound carries its elements' errors in proportion.", "A label such as W1 counts that element's sites, in the structure's order.", "The formation energy is relative to fcc Ag, hcp Y (ferromagnetic in r²SCAN, unlike the real metal; the moments lower that metal by about 40 meV per Y atom), bcc W and O₂ molecules.", "The relaxed crystal is itself among the listed phases, one from the Materials Project.", "r²SCAN puts Cu's and Ag's filled d levels too high, so such a compound's gap is typically 0.8 to 1.5 eV too narrow, and can close."], "structure": {"cell": {"a": 9.884, "b": 10.733, "c": 7.217, "beta": 127.24}, "sites": [["Ag", "4i", 0.1841, 0, 0.5166], ["Y", "4g", 0, 0.1941, 0], ["W", "4h", 0, 0.3334, 0.5], ["W", "4i", 0.2933, 0, 0.0301], ["O", "4i", 0.0596, 0, 0.8672], ["O", "4i", 0.4782, 0, 0.662], ["O", "8j", 0.0485, 0.2337, 0.3524], ["O", "8j", 0.1713, 0.3705, 0.0891], ["O", "8j", 0.2254, 0.3754, 0.7538]], "relaxed_in": "r²SCAN", "before_relaxation": {"source": "a calculated one from the Materials Cloud three-dimensional crystals database, as copied in the data set Massive Atomic Diversity", "space_group": "C2/m", "cell": {"a": 9.871, "b": 10.712, "c": 7.162, "beta": 127.43}, "sites": [["Ag", "4i", 0.1856, 0, 0.5218], ["Y", "4g", 0, 0.1939, 0], ["W", "4h", 0, 0.335, 0.5], ["W", "4i", 0.2898, 0, 0.0247], ["O", "4i", 0.0541, 0, 0.8588], ["O", "4i", 0.4773, 0, 0.6617], ["O", "8j", 0.0494, 0.2342, 0.3514], ["O", "8j", 0.1712, 0.3691, 0.0921], ["O", "8j", 0.2274, 0.3763, 0.7586]]}}, "values": {"formation_energy_eV_per_atom": -2.473, "energy_above_hull_meV_per_atom": 0, "cohesive_energy_eV_per_atom": 6.28, "band_gap_eV": 3.33, "gap_is_direct": false, "least_direct_gap_eV": 3.35, "density_g_per_cm3": 7.55, "volume_Å3_per_atom": 12.7, "magnetic_order": "none", "formation_energy_with_spin_orbit_eV_per_atom": -2.462, "band_gap_with_spin_orbit_eV": 3.23, "least_direct_gap_with_spin_orbit_eV": 3.26, "dimensions_of_bonding": 3, "is_polar": false, "nearest_neighbours_Å": {"W–O": 1.77, "Y–O": 2.29, "Ag–O": 2.32}, "neighbours": {"Ag": "8 O at 2.32 to 2.92 Å [1 more O at 3.42 Å]", "Y": "8 O at 2.29 to 2.51 Å [YO₈ square antiprism]", "W1": "6 O (2 at 1.77, 2 at 1.89 and 2 at 2.22 Å) [WO₆ octahedron, uneven bonds, angles 72 to 106°]", "W2": "6 O at 1.78 to 2.15 Å [WO₆ octahedron, uneven bonds, angles 74 to 103°]", "O1": "1 W at 1.85 Å, 1 Ag at 2.32 Å and 2 Y at 2.51 Å", "O2": "3 W (1 at 1.99 and 2 at 2.22 Å) and 1 Ag at 2.42 Å", "O3 and O4": "1 W at 1.77 to 1.78 Å, 1 Y at 2.32 to 2.36 Å and 1 Ag at 2.67 to 2.75 Å", "O5": "2 W at 1.89 and 2.15 Å, 1 Y at 2.29 Å and 1 Ag at 2.92 Å"}, "shortest_distances_of_other_pairs_Å": {"Ag–W": 3.17, "W–W": 3.24, "Y–W": 3.47, "Ag–Ag": 3.5, "Ag–Y": 3.65}, "lowest_mixture_of_other_formulas": [{"formula": "Y2W3O12", "space_group": "C2/c", "share_of_atoms": 0.708, "formation_energy_eV_per_atom": -2.866, "structure_is_by_analogy": true}, {"formula": "Ag2WO4", "space_group": "Pnnm", "share_of_atoms": 0.292, "formation_energy_eV_per_atom": -1.41, "structure_is_from": "the Materials Project"}], "energy_above_that_mixture_meV_per_atom": -32}, "notes_on_the_results": {"notes": ["Through its 8 O, Ag shares faces with 2 Y, edges with 4 W, and corners with 2 Y and 4 W. Through its 8 O, Y shares faces with 2 Ag, edges with 1 Y and 2 W, and corners with 2 Ag and 6 W. Through its 6 O, W1 shares edges with 2 Ag and 3 W, and corners with 2 Ag and 4 Y. Through its 6 O, W2 shares edges with 2 Ag, 2 Y and 2 W, and corners with 2 Ag and 2 Y.", "Learned potentials relaxed some other structures of this formula and put them higher, and DFT didn't calculate them, so one may still be lower. The nearest are in space groups P2/c and P-1, and are estimated to lie about 20 and 50 meV per atom higher.", "No moments survive from a start with parallel spins.", "The band gap is indirect, from Γ to the zone-boundary point k = (0, 0, 0.5). The least direct gap lies at a point near k = (0, 0.4, 0). Here k is in the reciprocal axes of the conventional cell."]}, "run_times": {"relaxation_and_ground_state": ["The learned potential PET-MAD, first guess at the structure, which DFT may not use (24 atoms): 18 s on 4 vCPUs (AMD EPYC).", "Our DFT code, r²SCAN single point, 2 runs (24 atoms): 10 s (36 k-points, spin-polarised) and 10 s (5×5×5 k-mesh) on 16 vCPUs (AMD EPYC).", "Our DFT code, r²SCAN single point (24 atoms, 3×3×3 k-mesh): 12 s on 4 vCPUs (AMD EPYC).", "Our DFT code, r²SCAN relaxation (24 atoms, 36 k-points, 7 steps): 9 s on 16 vCPUs (AMD EPYC).", "Our DFT code, r²SCAN single point with band energies, 3 runs (24 atoms, 36 k-points): from 6 s (bands at 26 k-points) to 10 s (bands at 83 k-points) on 16 vCPUs (AMD EPYC), summing to 25 s.", "Our DFT code, r²SCAN+SOC single point with band energies (24 atoms, 3×3×3 k-mesh, bands at 11 k-points): 14 s on 16 vCPUs (AMD EPYC).", "Together these used 20 vCPU-minutes."]}}